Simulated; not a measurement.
{"formula": "Mg2Zn15Ga2", "space_group": "R-3m", "property": "plasma frequency and Fermi velocity", "method": {"name": "r²SCAN", "program": "The DFT code and BoltzTraP2 26.3.1", "known_error": "In our tests on 28 metals, its plasma frequencies missed the measured ones by 13% in the median and were mostly too high, most of all in the magnets Fe and FeSn, at 1.7 and 2.6 times the measured."}, "notes": ["BoltzTraP2 interpolated the bands from 3984 irreducible k-points. The sums over the Fermi surface are at 300 K, without spin–orbit coupling. The plasma frequency is Drude's, unscreened. All electrons are taken to have one mean free path λ, which isn't calculated. Correlations that make electrons heavier are left out."], "values": {"plasma_frequency_eV": 5.46, "rms_fermi_velocity_1e5_m_per_s": 8.54, "resistivity_times_mean_free_path_1e-16_ohm_m2": 15.1, "lowest_plasma_frequency_eV": 5.38, "highest_plasma_frequency_eV": 5.63, "resistivity_times_mean_free_path_along_best_axis_1e-16_ohm_m2": 14.4, "resistivity_times_mean_free_path_along_worst_axis_1e-16_ohm_m2": 15.5}, "structure": {"cell": {"a": 8.885, "c": 12.939}, "sites": [["Mg", "6c", 0, 0, 0.3593], ["Zn", "9d", 0.5, 0, 0.5], ["Zn", "18f", 0.3301, 0, 0], ["Zn", "18h", 0.1648, 0.8352, 0.4978], ["Ga", "6c", 0, 0, 0.0969]], "relaxed_in": "r²SCAN", "starting_structure": "a calculated one from the Alexandria database"}, "ground_state": {"method": "r²SCAN", "program": "dft", "energy_above_hull_meV_per_atom": 39, "magnetic_order": "none"}, "notes_on_the_results": {"notes": ["The plasma frequency is 5.38 eV in the ab plane and 5.63 along c, with a root mean square of 5.46. On their own k-mesh, these sums have 0.24 states per eV and atom at the Fermi level.", "The resistivity times λ is 15.5 × 10⁻¹⁶ Ω m² in the ab plane and 14.4 along c, with a harmonic mean of 15.1."]}, "run_times": {"this_property": ["r²SCAN single point with band energies, 12 runs (19 atoms, 175 k-points): from 11 s (bands at 44 k-points) to 2.3 min (bands at 1,992 k-points) on 16 vCPUs (AMD EPYC), summing to 11 min.", "BoltzTraP2, band interpolation and Boltzmann transport, 5 runs (19 atoms): from 7 s (7 bands, 98 irreducible k-points) to 21 s (7 bands, 1,572 irreducible k-points) on 4 vCPUs (AMD EPYC), summing to 54 s.", "BoltzTraP2, band interpolation and Boltzmann transport (19 atoms, 7 bands, 3,984 irreducible k-points): 75 s on 32 vCPUs (AMD EPYC).", "Together these used 3.7 vCPU-hours."]}}